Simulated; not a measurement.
{"formula": "C14H10N8S2", "space_group": "P-1", "property": "Bader charges", "method": {"name": "r²SCAN+rVV10, with Bader's analysis of the density", "program": "our DFT code", "known_error": "In our tests on over 100 crystals, our DFT code's and VASP's mean charges of an element differed by 0.01 e in the median, and by about 0.3 e at most, in perchlorates, where our DFT code's match a calculation with all the electrons."}, "notes": ["Sites are numbered by element in the order of the structure's list, and are given only where an element's atoms differ by 0.05 e or more.", "A Bader charge is not an oxidation state: in a salt it's usually smaller, and in an alloy it also counts how the atoms share the space.", "Our own script averages the atoms' charges, and gives any maximum of the density on a bond between two like atoms of a non-metal or metalloid to those atoms.", "The remaining notes are on the crystal's structure and ground state.", "In a crystal of molecules, the gap in r²SCAN+rVV10 was typically 35 to 45% narrower than by G₀W₀ in our tests."], "values": {"mean_charges_e": {"C": 0.16, "H": 0.08, "N": -0.44, "S": 0.23}, "charges_of_unlike_sites_e": {"C1": 0.0, "C2": -0.02, "C3": -0.03, "C4": -0.02, "C5": 0.3, "C6": 0.9, "C7": 0.01, "C8": -0.03, "C9": -0.02, "C10": 0.29, "C11": -0.02, "C12": -0.02, "C13": -0.01, "C14": 0.9, "N1": -0.89, "N2": -0.08, "N3": -0.69, "N4": -0.06, "N5": -0.1, "N6": -0.09, "N7": -0.9, "N8": -0.68}, "mean_basin_volumes_Å3": {"C": 10.3, "H": 6.4, "N": 13.0, "S": 24.0}}, "structure": {"cell": {"a": 7.149, "b": 9.24, "c": 11.613, "alpha": 81.54, "beta": 89.99, "gamma": 73.3}, "sites": [["C", "2i", 0.0009, 0.4025, 0.3761], ["C", "2i", 0.0317, 0.4443, 0.6689], ["C", "2i", 0.119, 0.6231, 0.3323], ["C", "2i", 0.1701, 0.6306, 0.0234], ["C", "2i", 0.1864, 0.319, 0.4219], ["C", "2i", 0.1909, 0.0459, 0.4169], ["C", "2i", 0.2137, 0.7685, 0.9983], ["C", "2i", 0.2403, 0.5159, 0.9556], ["C", "2i", 0.3029, 0.5381, 0.3801], ["C", "2i", 0.3263, 0.7898, 0.9033], ["C", "2i", 0.3383, 0.3844, 0.4257], ["C", "2i", 0.353, 0.5394, 0.861], ["C", "2i", 0.3945, 0.6778, 0.8331], ["C", "2i", 0.464, 0.0357, 0.1577], ["H", "2i", 0.115, 0.6517, 0.623], ["H", "2i", 0.0826, 0.6125, 0.0973], ["H", "2i", 0.0927, 0.7425, 0.2958], ["H", "2i", 0.1747, 0.3762, 0.7051], ["H", "2i", 0.162, 0.8577, 0.0513], ["H", "2i", 0.2086, 0.4075, 0.9756], ["H", "2i", 0.4094, 0.4489, 0.8094], ["H", "2i", 0.4192, 0.5917, 0.381], ["H", "2i", 0.476, 0.6994, 0.7573], ["H", "2i", 0.4808, 0.3147, 0.462], ["N", "2i", 0.2217, 0.1612, 0.4668], ["N", "2i", 0.236, 0.0654, 0.8889], ["N", "2i", 0.2464, 0.9186, 0.4932], ["N", "2i", 0.3012, 0.102, 0.5748], ["N", "2i", 0.3126, 0.9582, 0.5895], ["N", "2i", 0.3199, 0.1711, 0.8617], ["N", "2i", 0.37, 0.9317, 0.8771], ["N", "2i", 0.4935, 0.8865, 0.1675], ["S", "2i", 0.092, 0.0561, 0.2773], ["S", "2i", 0.2474, 0.1765, 0.1765]], "relaxed_in": "r²SCAN+rVV10", "starting_structure": "a measured one from the Crystallography Open Database"}, "ground_state": {"method": "r²SCAN+rVV10", "program": "our DFT code", "energy_above_hull_meV_per_atom": 326, "magnetic_order": "none"}, "run_times": {"this_property": ["Our DFT code, r²SCAN+rVV10 single point with Bader charges (68 atoms, 64 k-points): 81 s on 16 vCPUs (Intel Xeon)."]}}